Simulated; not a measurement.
{"step": "Ni(tmeda)Cl2* + AlCl3* → Ni(tmeda)Cl* + AlCl4*", "abbreviations": {"tmeda": "tetramethylethylenediamine, C6H16N2"}, "face": "NiAl(110)", "about": "Part of a network of reactions for the thermal atomic layer deposition of NiAl on itself. The slab was cut from the crystal at rev-vdW-DF2's lattice (a = 2.881 Å), and is 6.2 Å thick, with its lowest 50% of atoms held and Al and Ni outermost. In rev-vdW-DF2 it had the lowest surface energy of 8 endings of 5 low-index faces that aren't polar, each in its smallest cell, at chemical potentials midway between those of the film's equilibria with its two neighbouring solids. In rev-vdW-DF2's tests of this slab with Cl, CO and an adatom, a finer k-mesh than the energies' moved an energy of adsorption by up to 0.02 eV (1.2%), a wider cell (where the site was the same) by 0.01 eV (1.1%), and more held layers by 0.04 eV (2.9%), where the percentages are of those energies' mean size.", "method": "Plane-wave PAW DFT in our DFT code. rev-vdW-DF2 made the structures and vibrations, from starts that learned potentials proposed, and r²SCAN+rVV10, optB88-vdW and RPBE are single points on those structures. optB88-vdW is close kin to rev-vdW-DF2, so their agreement shows little, and RPBE has no dispersion, so it binds large fragments too weakly. A star marks what is adsorbed. Each fragment is alone in its cell on a clean face, where a film that grows is crowded and rough. Energies are electronic, with no zero-point energy unless they say so. The slab is Al56Ni56, with its lowest 56 atoms held, in a cell of 1.64 nm² by 25 Å, with a dipole correction. Its k-mesh is 2×2 shifted for structures and 3×3 for energies, which are extrapolated from a Gaussian smearing of 0.2 eV. Each energy had a search for lower electronic states. rev-vdW-DF2's also tested for a magnet, and the other methods have spin only where it found one. Wavenumbers are with the slab held still, so by the reduced mass the stretch of a bond to one of its atoms is too low, by up to about half where that atom is much the lighter. Reactants and products are each at their lowest found, and apart, from runs that aren't among those timed here. For a metal complex that any cycle doses, a whole silane, H2, O2, O3 and N2O, that is only among the forms in which it lands from the gas. Atoms count as bonded within 1.22 times the sum of their covalent radii plus 0.1 Å, and hollows of different stacking aren't told apart.", "search": "The learned potential PET-MAD began 36 scans and 80 guesses with the bonds half made, and refined the lowest. Another learned potential climbed from 32 copies of the lowest tops. DFT tried 3 of the lowest paths, and a lower one may exist. Moves between sites and conformers are taken to be faster than the step. One calculator jumped between all these structures, which is the likely cause of any warning on its trajectory's energy.", "known_errors": ["Against 15 barriers of small molecules on Ru, Rh, Ir and NiAl, derived from measurements (three are those of functionals that match molecular beams, one of them RPBE), the mean absolute error was 0.41 eV (46% of the mean size) in rev-vdW-DF2, 0.50 (55%) in r²SCAN+rVV10, 0.35 (39%) in optB88-vdW and 0.16 (18%) in RPBE. On average rev-vdW-DF2 put the 7 from the gas 0.56 eV (77%) too low, the 5 splittings on the surface 0.29 eV (31%) too low and the 3 recombinations 0.28 eV (22%) too high. In rev-vdW-DF2, 29 differences between them of over 0.2 eV (0.87 on average) were 58% off, and 86% had the right sign. So rev-vdW-DF2 missed our pass mark (0.2 eV and 25%, with differences under 50% off and 85% right in sign). RPBE met it. Trends between faces are barely tested. No measured case had a halogen, a precursor or a large ligand, or was on Mo or a silicide.", "In all 26 whole reactions that were checked against tabulated enthalpies (of metal halides, carbonyls and RuO₄), all four methods put the way from the gaseous precursor to the film too far uphill, by a mean 1.6 to 1.9 eV a molecule (47% to 57% of the mean size). Their spread doesn't show this error, and how it's shared among the steps is unknown.", "A random 162 steps were searched again on PET-MAD alone, about three times as hard and from another seed. In rev-vdW-DF2 its top was over 0.1 eV lower (about 14% of a typical barrier) in 24, and that much higher in 11. Only 10 of the lower ones were converged saddles that lead to the products, and those were at most 0.5 eV lower.", "As a test of the program alone, VASP made r²SCAN+rVV10 single points on the same structures for 1099 steps of smaller fragments without spin. Its barriers differed from our DFT code's by a mean 0.004 eV (0.6% of their mean size), and by at most 0.03."], "outcome": "On the lowest proposed path DFT couldn't converge this step's saddle, so the barrier is only an estimate, which may be too high or too low. The top is no stationary point: DFT relaxed it with its reacting coordinates held where PET-MAD's path was highest, and with springs on any other bond within the adsorbate that was about to part. Its distances from the slab were held too, as a first relaxation slid away from that point or was otherwise unsound. ", "reaction_energy_eV": {"rev-vdW-DF2": -0.56, "r²SCAN+rVV10": -0.14, "optB88-vdW": -0.59, "RPBE": -0.41, "range": "0.45 eV, 106% of their mean size (0.45 eV without RPBE)", "signs": "agree"}, "in_rev-vdW-DF2": {"apart": {"Ni(tmeda)Cl2*": "Cl to 1 Al and 1 Ni; Cl to 1 Al", "AlCl3*": "Al to 2 Al and 1 Ni; Cl to 1 Al (×2)", "AlCl4*": "Cl to 1 Al (×2)", "Ni(tmeda)Cl*": "Ni to 2 Al and 2 Ni; N to 1 Al; Cl to 1 Ni"}, "at_the_top": {"bonds_to_the_slab_Å": {"Cl26–Ni(s)": [2.3], "Cl26–Al(s)": [2.79], "Cl27–Al(s)": [2.36], "Al28–Ni(s)": [2.39], "Al28–Al(s)": [3.04, 3.1], "Cl31–Al(s)": [2.55]}, "own_bonds_Å": {"Ni1–N6": 2.02, "C2–N6": 1.49, "N6–C7": 1.48, "N6–C11": 1.49, "C11–C14": 1.51, "Ni1–N17": 2.06, "C14–N17": 1.49, "N17–C18": 1.48, "N17–C22": 1.48, "Ni1–Cl26": 2.32, "Ni1–Cl27": 2.27, "Al28–Cl29": 2.17, "Al28–Cl30": 2.23, "Al28–Cl31": 2.28}, "bader_charge_e": -0.76, "bader_charges_e": {"Ni1": 0.64, "C2": 0.28, "N6": -0.93, "C7": 0.28, "C11": 0.3, "C14": 0.3, "N17": -0.93, "C18": 0.28, "C22": 0.3, "Cl26": -0.6, "Cl27": -0.71, "Al28": 2.14, "Cl29": -0.82, "Cl30": -0.82, "Cl31": -0.83}, "work_function_eV": {"clean": 4.87, "with_it": 3.93}, "d_band_centre_of_the_bonded_atoms_when_clean_eV": -1.54, "moment_of_the_cell_μB": 0.79, "largest_move_of_a_slab_atom_Å": 0.12, "wavenumbers_cm-1": "19i 31 34 39 46 53 64 71 75 81 96 99 111 117 139 148 154 170 175 187 204 213 218 222 227 239 253 272 277 291 291 296 324 374 378 396 437 444 451 467 484 591 758 786 930 936 976 988 999 1031 1047 1076 1080 1111 1144 1168 1194 1220 1224 1263 1271 1334 1368 1386 1390 1411 1415 1416 1420 1425 1433 1443 1446 1446 1447 1455 1462 2893 2900 2900 2909 2911 2927 2979 2984 2997 3007 3007 3008 3038 3044 3045 3067"}}, "notes": ["Ni(tmeda)Cl2* is taken as it lands from the gas, with no full bond from its Ni to the slab. A form with one may be much lower, and may be the one in which it lands on another face.", "Whatever has over nine atoms other than H is in a wider cell than the rest. Each energy is taken against its own cell's clean slab.", "Past the top further bonds part, to give Ni(tmeda)* + AlCl3* + 2 Cl*, so the path doesn't end at the equation's products, and any backward rate follows only from detailed balance."], "notes_on_the_results": {"doubts": ["The minimum just before the top, with the reactants side by side, lies 0.24 eV below them apart, so the barrier from there is that much higher."]}, "run_times": ["a search for a fragment's poses with the learned potential PET-MAD (139 atoms): 612 s on 16 vCPUs (AMD EPYC).", "a search for a step's saddles with the learned potential PET-MAD (143 atoms): 5,013 s on 16 vCPUs (Intel Xeon).", "rev-vdW-DF2 search for a saddle and its ends in our DFT code, with the learned potential PET-MAD choosing the steps, 2 runs (143 atoms): 2,703 to 24,127 s each on 16 vCPUs (Intel Xeon).", "rev-vdW-DF2 relaxation of a slab in our DFT code (112 atoms): 39 s on 16 vCPUs (AMD EPYC).", "rev-vdW-DF2 single point on a slab in our DFT code, with a search for lower electronic states, 2 runs (112 atoms): 30 to 340 s each on 16 vCPUs (AMD EPYC).", "r²SCAN+rVV10 single point on a slab in our DFT code, with a search for lower electronic states (112 atoms): 181 s on 16 vCPUs (AMD EPYC).", "optB88-vdW single point on a slab in our DFT code, with a search for lower electronic states (112 atoms): 49 s on 16 vCPUs (AMD EPYC).", "RPBE single point on a slab in our DFT code, with a search for lower electronic states (112 atoms): 39 s on 16 vCPUs (AMD EPYC).", "searches for saddles and their ends with a learned potential, and not DFT (143 atoms): 30 s on one shared H100.", "rev-vdW-DF2 relaxation of a held top in our DFT code, with the learned potential PET-MAD choosing the steps (143 atoms): 259 s on 16 vCPUs (AMD EPYC).", "rev-vdW-DF2 single point on a slab in our DFT code, with a search for lower electronic states (143 atoms): 541 s on 32 vCPUs (Intel Xeon).", "r²SCAN+rVV10 single point on a slab in our DFT code, with a search for lower electronic states (143 atoms): 964 s on 32 vCPUs (Intel Xeon).", "optB88-vdW single point on a slab in our DFT code, with a search for lower electronic states (143 atoms): 408 s on 32 vCPUs (Intel Xeon).", "RPBE single point on a slab in our DFT code, with a search for lower electronic states (143 atoms): 223 s on 32 vCPUs (Intel Xeon).", "rev-vdW-DF2 force constants of an adsorbate by finite differences in our DFT code, 6 runs (143 atoms): 1,170 to 5,372 s each on 16 vCPUs (AMD EPYC, Intel Xeon)."]}